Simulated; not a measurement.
{"formula": "CsNaLiBr3", "space_group": "Cmcm", "property": "relaxed structure and formation energy", "method": {"name": "r²SCAN+rVV10", "program": "dft"}, "notes": ["A learned potential took the relaxation's first steps, and DFT finished it. No distortion of lower symmetry was looked for, except any that an order of spins or orbitals brings, so the crystal may be unstable against one.", "The hull is built from a list of measured and predicted phases of these elements, in the same method. Most of those were relaxed by a learned potential and then loosely by DFT, which in a few left the potential's cell as it was.", "A label such as Br1 counts that element's sites, in the structure's order.", "The formation energy is relative to bcc Cs, bcc Na, bcc Li and solid Br₂.", "Our list of phases has no other structure of this formula, so none was compared.", "The gap of a halide in r²SCAN+rVV10 is typically 25 to 35% too narrow, by our tests."], "values": {"formation_energy_eV_per_atom": -1.862, "energy_above_hull_meV_per_atom": 4, "cohesive_energy_eV_per_atom": 3.19, "band_gap_eV": 5.21, "gap_is_direct": true, "least_direct_gap_eV": 5.21, "density_g_per_cm3": 3.64, "volume_Å3_per_atom": 30.6, "magnetic_order": "none", "dimensions_of_bonding": 3, "is_polar": false, "nearest_neighbours_Å": {"Li–Br": 2.49, "Na–Br": 2.86, "Cs–Br": 3.62}, "neighbours": {"Cs": "8 Br (2 at 3.62, 4 at 3.65 and 2 at 3.82 Å)", "Na": "6 Br (2 at 2.86 and 4 at 2.99 Å) [NaBr₆ octahedron, angles 86 to 94°]", "Li": "4 Br (2 at 2.49 and 2 at 2.57 Å) [LiBr₄ tetrahedron, angles 107 to 117°]", "Br1": "2 Li at 2.57 Å (117° apart), 2 Na at 2.86 Å and 2 Cs at 3.62 Å", "Br2": "1 Li at 2.49 Å, 2 Na at 2.99 Å and 3 Cs (2 at 3.65 and 1 at 3.82 Å)"}, "shortest_distances_of_other_pairs_Å": {"Na–Li": 3.56}, "lowest_mixture_of_other_formulas": [{"formula": "Cs3Li2Br5", "space_group": "Imm2", "share_of_atoms": 0.556, "formation_energy_eV_per_atom": -1.931, "structure_is_from": "the Materials Project"}, {"formula": "NaBr", "space_group": "Fm-3m", "share_of_atoms": 0.333, "formation_energy_eV_per_atom": -1.8, "structure_is_from": "the Materials Project"}, {"formula": "LiBr", "space_group": "Fm-3m", "share_of_atoms": 0.111, "formation_energy_eV_per_atom": -1.736, "structure_is_from": "the Materials Project"}], "energy_above_that_mixture_meV_per_atom": 4}, "structure": {"cell": {"a": 4.378, "b": 15.259, "c": 10.993}, "sites": [["Cs", "4c", 0, 0.2603, 0.25], ["Na", "4a", 0, 0, 0], ["Li", "4c", 0, 0.5374, 0.25], ["Br", "4c", 0, 0.9493, 0.25], ["Br", "8f", 0, 0.3738, 0.56]], "relaxed_in": "r²SCAN+rVV10", "before_relaxation": {"source": "a guess, made by putting other elements into another crystal's structure, and relaxing or resizing it with learned potentials", "space_group": "Cmcm", "cell": {"a": 4.433, "b": 15.468, "c": 11.133}, "sites": [["Cs", "4c", 0, 0.2584, 0.25], ["Na", "4a", 0, 0, 0], ["Li", "4c", 0, 0.5329, 0.25], ["Br", "4c", 0, 0.9467, 0.25], ["Br", "8f", 0, 0.3765, 0.5624]]}}, "notes_on_the_results": {"notes": ["Through its 6 Br, Na shares edges with 2 Na and 4 Li, and corners with 2 Na (Na–Br–Na 149°). Through its 4 Br, Li shares edges with 4 Na, and corners with 2 Li (Li–Br–Li 117°). That count leaves out Cs.", "The relaxed crystal is itself among the listed phases, one built by analogy with a form of CsNaLiI₃.", "No moments survive from a start with parallel spins.", "The band gap is direct, at Γ."], "on_the_method": {"known_error": "On compounds with a large volume per atom in our tests, it missed measured formation enthalpies by 0.06 eV per atom and volumes by 1.7% on average. Its competing phases and elements may have used any of our builds. Put on one zero, their energies agreed within 0.13 meV per atom in nine of ten, but about one magnetic run in fifty ended in another state."}}, "run_times": {"relaxation_and_ground_state": ["The learned potential PET-MAD, first guess at the structure, which DFT may not use (12 atoms): 11 s on 4 vCPUs (Intel Xeon).", "r²SCAN+rVV10 single point, 2 runs (12 atoms): 12 s (24 k-points, spin-polarised) and 16 s (120 k-points) on 4 vCPUs (AMD EPYC).", "r²SCAN+rVV10 relaxation (12 atoms, 24 k-points, 5 steps): 19 s on 4 vCPUs (AMD EPYC).", "r²SCAN+rVV10 single point with band energies (12 atoms, 48 k-points, bands at 49 k-points): 9 s on 16 vCPUs (AMD EPYC).", "r²SCAN+rVV10 single point with band energies (12 atoms, 48 k-points, bands at 4 k-points): 9 s on 4 vCPUs (Intel Xeon).", "Together these used 6.9 vCPU-minutes."]}}